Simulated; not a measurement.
{"material": "amorphous Al₆₀Si₂₆Hf₁₄ oxide", "family": "amorphous high-κ oxides", "design": {"base": "Al", "second": "Si", "second_percent": 26, "third": "Hf", "third_percent": 14, "fourth": null, "fourth_percent": 0, "nitrogen": 0}, "nominal_atomic_percent": {"Al": 22.22, "Hf": 5.19, "O": 62.96, "Si": 9.63}, "method": "One cell of this glass, which learned potentials quenched from the melt and DFT then relaxed. One cell's values scatter about the glass's. Springs kept the hot anions from pairing. So fast a quench leaves more disorder than a real glass has, and the composition may really crystallise or unmix. VASP then calculated the cells in r²SCAN+rVV10 at one k-point, without spin. A cell counts as relaxed if no force is over 0.15 eV/Å. A learned potential proposes how the ions follow a strain or a field, and directions in which it slides are pinned. That can leave one cell's modulus a fifth too high. The moduli are Voigt's averages, an upper bound. Neighbours are counted within 1.32 times the cation's usual distance to its three nearest anions, and their means are over the cations. The mean bond length averages each kind of bond's median. The formation energy is from the elements' crystals and molecules, whose runs had their own cutoff and k-meshes, with no correction. The electrons' responses are plain r²SCAN's. The spectrum is of independent electrons on a finer mesh, with the empty bands raised by HSE06's shift. Tauc's line is fitted where α is 30,000 to 200,000 per cm, and no gap is given where it ends well below the cells' lowest transitions. The index is at 633 nm, from ε∞ in a finite field, with that spectrum's dispersion.", "check_against_measurements": {"summary": "Against measurements on dense films and bulk glasses of oxides and oxynitrides, this method's mean error, and its root-mean-square error in a change, were: density 1% low and 5% (45 cases); Young's modulus 18% low and 21% (29 cases); index 1% high and 3% (34 cases); dielectric constant κ 3% low and 37% (76 cases); Tauc gap 13% low and 23% (31 cases, and 1 with no value). Over amorphous materials of all sorts, they were 1% high and 2% for 50 bond lengths, and 1% high and 13% for 53 coordination numbers. No formation energy or thermal conductivity was compared.", "properties": {"density": {"bar": "met", "least_change_taken_as_resolved": "12%"}, "Young's modulus": {"bar": "missed, with an error in a change of 21% (23% among films), against a bar of 11% and 64% for predicting no change", "least_change_taken_as_resolved": "26%"}, "refractive index": {"bar": "missed, with an error in a change of 4.1% among films, against a bar of 3.5% and 19% for predicting no change", "least_change_taken_as_resolved": "7%"}, "dielectric constant κ": {"bar": "missed, with an error in a change of 37% (45% among films), against a bar of 15% and 90% for predicting no change", "least_change_taken_as_resolved": "57%"}, "Tauc gap": {"bar": "missed, with an error in a change of 23%, against a bar of 9% and 39% for predicting no change", "least_change_taken_as_resolved": "26%"}, "mean bond length": {"bar": "missed, with an error in a change of 2.7% among films, against a bar of 2% and 22% for predicting no change", "least_change_taken_as_resolved": "4%"}, "mean coordination number": {"bar": "missed, with an error in a change of 13% (15% among films), against a bar of 10% and 69% for predicting no change", "least_change_taken_as_resolved": "17%"}}}, "atoms_in_the_cell": {"Al": 22, "Hf": 5, "O": 63, "Si": 10}, "density_g_per_cm3": 3.928, "youngs_modulus_gpa": 130.494, "mean_coordination": 4.622, "mean_bond_length_angstrom": 1.822, "formation_energy_ev_per_atom": -3.166, "static_dielectric_constant": 8.265, "refractive_index": 1.695, "tauc_gap_ev": 6.106, "bulk_modulus_gpa": 103.431, "shear_modulus_gpa": 50.59, "electronic_dielectric_constant": 2.825, "hse06_gap_between_levels_at_gamma_ev": 5.32, "failures": [], "structure_from_the_learned_potential": {"cubic_cell_side_angstrom": 10.605, "positions_angstrom": {"Al": [[2.629, 3.747, 6.127], [3.902, 0.873, 5.144], [3.121, 5.615, 1.682], [5.548, 6.11, 0.009], [9.325, 2.176, 10.386], [5.747, 9.308, 9.637], [0.583, 3.961, 1.96], [1.547, 6.814, 5.483], [7.264, 0.848, 0.035], [0.387, 7.105, 0.902], [9.307, 10.179, 8.427], [9.581, 7.785, 6.753], [2.128, 9.428, 3.576], [3.033, 8.357, 0.501], [3.415, 2.614, 2.5], [7.298, 6.998, 5.047], [8.197, 3.691, 1.776], [4.117, 5.789, 4.894], [10.063, 7.84, 3.897], [7.016, 1.565, 8.097], [1.706, 7.348, 8.524], [9.305, 5.29, 4.122]], "Hf": [[1.73, 1.991, 10.29], [4.307, 9.01, 6.356], [6.543, 1.716, 3.033], [7.432, 10.169, 5.468], [6.909, 7.08, 8.033]], "O": [[9.901, 6.448, 10.343], [9.632, 4.336, 2.665], [3.7, 4.02, 1.655], [6.239, 2.816, 7.159], [1.177, 8.311, 4.529], [1.143, 3.574, 7.022], [0.355, 10.135, 7.686], [3.523, 7.28, 5.723], [0.637, 7.207, 7.091], [2.382, 5.225, 5.193], [10.603, 6.246, 4.729], [4.547, 1.85, 3.638], [3.528, 9.83, 4.576], [5.665, 1.41, 0.996], [6.367, 8.406, 5.584], [5.515, 0.259, 5.764], [7.729, 2.284, 9.515], [5.974, 6.012, 4.397], [4.191, 9.711, 10.557], [2.189, 0.436, 9.254], [4.905, 10.106, 2.372], [7.255, 10.228, 3.312], [0.258, 2.523, 0.94], [1.336, 5.559, 1.556], [4.884, 4.851, 9.644], [8.411, 6.76, 3.735], [1.346, 0.415, 3.573], [9.097, 0.328, 10.021], [7.848, 1.587, 4.775], [4.55, 4.086, 5.414], [7.538, 5.699, 9.336], [6.126, 7.61, 9.956], [6.873, 9.724, 0.706], [3.889, 6.789, 0.58], [6.227, 0.344, 9.193], [6.139, 7.886, 2.615], [1.696, 2.998, 3.043], [10.32, 7.965, 2.2], [3.101, 1.29, 1.233], [8.52, 4.152, 5.118], [4.04, 6.203, 3.104], [9.262, 2.544, 6.958], [5.525, 8.7, 7.946], [3.8, 3.783, 7.603], [10.377, 2.276, 4.662], [8.056, 0.304, 7.259], [8.152, 1.88, 1.419], [6.25, 5.593, 1.532], [6.924, 3.559, 2.933], [5.791, 5.611, 7.136], [9.8, 4.713, 8.407], [9.157, 8.812, 5.281], [8.936, 4.056, 0.214], [1.534, 7.848, 10.254], [2.476, 8.826, 2.012], [2.5, 3.657, 9.827], [8.72, 8.483, 8.16], [2.659, 5.937, 8.534], [3.106, 0.213, 6.815], [8.232, 6.623, 6.509], [2.664, 8.741, 7.933], [0.032, 2.35, 9.092], [2.49, 2.14, 5.233]], "Si": [[5.691, 6.355, 2.817], [1.221, 1.856, 4.179], [5.332, 4.08, 6.867], [6.379, 9.392, 2.221], [1.972, 10.249, 7.868], [10.403, 3.345, 7.805], [8.952, 2.655, 5.371], [3.455, 4.648, 8.993], [4.426, 0.331, 1.072], [9.035, 5.275, 9.723]]}}, "structure_relaxed_by_dft": {"cubic_cell_side_angstrom": 10.547, "positions_angstrom": {"Al": [[2.608, 3.724, 6.083], [3.88, 0.882, 5.126], [3.138, 5.51, 1.592], [5.754, 5.981, 10.451], [9.225, 2.226, 10.392], [5.717, 9.294, 9.604], [0.491, 3.956, 1.964], [1.554, 6.775, 5.44], [7.158, 0.911, 0.038], [0.397, 7.073, 0.89], [9.251, 10.155, 8.419], [9.558, 7.747, 6.748], [2.102, 9.373, 3.541], [3.095, 8.226, 0.517], [3.387, 2.585, 2.491], [7.26, 6.911, 5.07], [7.911, 3.894, 1.758], [4.098, 5.74, 4.816], [10.008, 7.808, 3.881], [6.972, 1.577, 8.043], [1.748, 7.293, 8.474], [9.24, 5.267, 4.124]], "Hf": [[1.688, 1.983, 10.281], [4.265, 8.966, 6.306], [6.519, 1.697, 3.028], [7.417, 10.095, 5.448], [6.853, 7.138, 7.959]], "O": [[9.824, 6.459, 10.269], [9.474, 4.369, 2.636], [3.739, 3.926, 1.572], [6.25, 2.816, 7.059], [1.16, 8.282, 4.522], [1.133, 3.595, 6.997], [0.347, 10.095, 7.661], [3.509, 7.235, 5.635], [0.661, 7.152, 7.068], [2.366, 5.185, 5.127], [0.005, 6.207, 4.699], [4.502, 1.811, 3.621], [3.479, 9.789, 4.554], [5.565, 1.4, 0.995], [6.351, 8.313, 5.631], [5.494, 0.236, 5.723], [7.653, 2.329, 9.46], [5.962, 5.967, 4.356], [4.155, 9.628, 10.514], [2.181, 0.45, 9.231], [4.897, 10.009, 2.386], [7.246, 10.099, 3.309], [0.192, 2.499, 0.982], [1.335, 5.505, 1.518], [4.924, 4.732, 9.587], [8.353, 6.745, 3.734], [1.298, 0.407, 3.521], [9.013, 0.377, 10.001], [7.808, 1.552, 4.761], [4.527, 4.055, 5.352], [7.418, 5.696, 9.332], [6.121, 7.598, 9.894], [6.83, 9.704, 0.684], [3.986, 6.677, 0.549], [6.157, 0.386, 9.127], [6.128, 7.76, 2.454], [1.673, 3.013, 3.013], [10.267, 7.934, 2.187], [3.019, 1.231, 1.284], [8.445, 4.153, 5.14], [4.085, 6.057, 3.012], [9.226, 2.504, 6.927], [5.468, 8.697, 7.92], [3.801, 3.73, 7.542], [10.292, 2.309, 4.595], [8.012, 0.303, 7.24], [7.984, 1.98, 1.425], [6.456, 5.436, 1.495], [6.799, 3.55, 3.067], [5.765, 5.614, 7.067], [9.675, 4.71, 8.342], [9.123, 8.772, 5.282], [8.837, 4.086, 0.233], [1.582, 7.765, 10.201], [2.514, 8.705, 2.02], [2.473, 3.636, 9.765], [8.663, 8.454, 8.138], [2.745, 5.911, 8.462], [3.104, 0.256, 6.793], [8.229, 6.575, 6.509], [2.659, 8.706, 7.868], [0.012, 2.381, 9.086], [2.449, 2.124, 5.197]], "Si": [[5.738, 6.231, 2.755], [1.191, 1.853, 4.128], [5.323, 4.072, 6.795], [6.367, 9.301, 2.192], [1.969, 10.219, 7.834], [10.335, 3.345, 7.78], [8.883, 2.648, 5.351], [3.481, 4.587, 8.942], [4.353, 0.293, 1.105], [8.947, 5.28, 9.671]]}}, "run_times": ["melt and quench on the learned potential PET-MAD-S 1.6 (with VASP's single points, to correct its pressure), 6 runs (97 to 100 atoms): 6,521 to 7,112 s each on 4 vCPUs (AMD EPYC).", "r²SCAN+rVV10 relaxation in VASP, 6 runs (97 to 100 atoms): 231 to 605 s each on 16 vCPUs (AMD EPYC, Intel Xeon).", "r²SCAN response to a field in VASP, 4 runs (97 to 100 atoms): 555 to 1,516 s each on 16 vCPUs (AMD EPYC, Intel Xeon).", "r²SCAN+rVV10 force constants in VASP, 4 runs (97 to 100 atoms): 490 to 914 s each on 16 vCPUs (AMD EPYC, Intel Xeon).", "r²SCAN+rVV10 elastic constants in VASP, with no result: 1,140 s on 16 vCPUs (AMD EPYC).", "HSE06 levels in VASP, 4 runs (97 to 100 atoms): 80 to 155 s each on 16 vCPUs (AMD EPYC).", "r²SCAN optical spectrum in VASP, 4 runs (97 to 100 atoms): 446 to 584 s each on 16 vCPUs (AMD EPYC).", "r²SCAN+rVV10 elastic constants in VASP, 5 runs (97 to 100 atoms): 902 to 1,149 s each on 16 vCPUs (AMD EPYC)."]}